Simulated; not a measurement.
{"formula": "PtTe", "space_group": "R-3m", "property": "sound speeds, the Debye temperature, and rough estimates of the thermal conductivity", "method": {"name": "Christoffel's equation for sound, starting from the crystal as relaxed in optB86b-vdW", "program": "VASP 6.6.1", "run_in": "optB86b-vdW", "by_quantity": ["Debye temperature, longitudinal speed of sound, transverse speed of sound: optB86b-vdW, from the elastic constants"], "in_general": "The elastic constants, from strained cells in the ground state's own method, give the speeds and the Debye temperature. Cahill's model gives the conductivity of a glass, and Slack's formula a rough one for the crystal, with no scattering calculated and the anharmonicity guessed from Poisson's ratio. In our test on 51 measured crystals, with r²SCAN's elastic constants, Slack's was typically off by a factor of 2.6, either way. The ground state's own program gives the stresses. Our own scripts fit the elastic constants to them, and apply the published formulas."}, "structure": {"cell": {"a": 3.99, "c": 20.152}, "sites": [["Pt", "6c", 0, 0, 0.1304], ["Te", "6c", 0, 0, 0.4018]], "relaxed_in": "optB86b-vdW", "starting_structure": "a measured one from the Crystallography Open Database"}, "values": {"longitudinal_sound_speed_of_a_polycrystal_in_km/s": 3.0, "shear_sound_speed_of_a_polycrystal_in_km/s": 1.54, "Debye_mean_of_the_sound_speeds_in_km/s": 1.68, "highest_sound_speed_in_any_direction_in_km/s": 3.55, "lowest_sound_speed_in_any_direction_in_km/s": 1.2, "acoustic_impedance_of_a_polycrystal_in_MRayl": 34.7, "Debye_temperature_from_the_elastic_constants_in_K": 176, "least_lattice_thermal_conductivity_at_300_K_by_Cahill's_model_in_W/(m_K)": 0.4, "lattice_thermal_conductivity_at_300_K_by_Slack's_formula_in_W/(m_K)": null}, "notes_on_the_results": {"notes": ["Sound, from the elastic constants by VASP's optB86b-vdW: in a polycrystal 3.00 km/s lengthwise and 1.54 in shear, from a bulk modulus of 67.1 GPa, a shear modulus of 27.5 GPa and a density of 11.57 g/cm³. Its acoustic impedance is 34.7 MRayl.", "The three waves' speeds in km/s are 3.43, 2.01 and 1.20 along a; 2.43, 1.59 and 1.59 along c. Over all directions they range from 1.20 to 3.55.", "Debye temperature: 176 K, from a mean speed of 1.68 km/s, which is over the single crystal's directions and weights the slowest waves most.", "Cahill's model gives 0.40 W/(m K) at 300 K for the conductivity that its lattice would have as a glass, which is roughly the least that it could have.", "In optB86b-vdW it is a metal, whose electrons carry and scatter heat, so Slack's estimate is left out."]}, "run_times": {"this_calculation": ["The learned potential PET-OMat, finite-difference Hessian to precondition DFT's relaxation, 4 runs (4 atoms): 14 to 18 s each on 4 vCPUs (AMD EPYC), summing to 63 s.", "VASP, optB86b-vdW relaxation in a fixed cell for the elastic constants, 4 runs (4 atoms, 19×19×19 k-mesh): from 46 min to 63 min (both of those: 3 steps) on 16 vCPUs, summing to 3.4 h.", "Together these used 54 vCPU-hours."]}}